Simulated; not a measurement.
{"film": "NiAl", "face": "NiAl(110)", "precursor": "Ni(iPr-amd)2", "co_reactants": ["Al(CH3)3"], "abbreviations": {"HiPr-amd": "N,N'-diisopropylacetamidine, C8H18N2", "iPr-amd": "N,N'-diisopropylacetamidinate, C8H17N2"}, "about": "A calculated cycle of thermal atomic layer deposition (ALD), in growth on one face of the film itself, so it says nothing of nucleation on another material. Its values are calculated, and use a measurement only where they say so. The precursor and the process may never have been tried, and volatility wasn't calculated. * marks an adsorbed species, (g) a gas and (s) a solid. Formulas show which atoms are joined, and no multiple bonds.", "caveat": "In rev-vdW-DF2's tests of this slab with Cl, CO and an adatom, a finer k-mesh than the energies' moved an energy of adsorption by up to 0.02 eV (1.2%), a wider cell (where the site was the same) by 0.01 eV (1.1%), and more held layers by 0.04 eV (2.9%), where the percentages are of those energies' mean size.", "series": ["Thermal ALD on NiAl(110) with Al(CH3)3, in which the metal's precursor changes", "Thermal ALD on NiAl(110) from Ni(iPr-amd)2, in which the co-reactant changes", "Thermal ALD from Ni(iPr-amd)2 and Al(CH3)3, in which the film or its face changes"], "conditions": "Ni(iPr-amd)2 at 10 Pa for 2 s, then Al(CH3)3 at 100 Pa for 10 s, each followed by 5 s in vacuum. Single Al(CH3)3 units are in equilibrium with larger molecules, which are taken to land as such units with no barrier.", "method": {"slab": "The slab was cut from the crystal at rev-vdW-DF2's lattice (a = 2.881 Å), and is 6.2 Å thick, with its lowest 50% of atoms held and Al and Ni outermost. In rev-vdW-DF2 it had the lowest surface energy of 8 endings of 5 low-index faces that aren't polar, each in its smallest cell, at chemical potentials midway between those of the film's equilibria with its two neighbouring solids.", "dft": "Plane-wave PAW DFT in our DFT code. Each adsorbed fragment and each step was calculated alone on a slab about 11 to 14 Å wide. Learned potentials proposed poses and paths, and rev-vdW-DF2 gave the structures and the adsorbates' harmonic vibrations. r²SCAN+rVV10, optB88-vdW and RPBE are single points on those. optB88-vdW is close kin to rev-vdW-DF2, so their agreement shows little. RPBE has no dispersion, and can leave a molecule unbound on those structures, which acts as a false barrier to its landing, so its kinetics means little for bulky precursors.", "network": "The steps were listed by rule: the loss of each ligand, the scissions of small fragments, chosen transfers of H and of ligands, and the ways to volatile products. A step outside that list may be faster. A metal complex or silane that any of our cycles doses is taken only in the pose in which it lands, even where a step makes it on the face. Some have a form that is lower by 0.2 to about 2 eV, so such a step can be far too slow. A larger ligand breaks down only by the one or two routes that a rough search with the learned potential PET-MAD found easiest, and takes H in one order. That choice matters: for one Ru precursor, adding other cycles' carbon fragments cut the growth 7 to 600 times, and the precursor's own deposition thousands of times. The co-reactant by itself runs on all this cycle's steps, which depend on the precursor's ligands, so its own deposit, and whether growth counts as self-limited, can differ greatly between cycles on one face.", "rates": "Harmonic transition-state theory, on the adsorbates' own modes less a saddle's lowest, with those under 50 cm⁻¹ raised to that, and ideal gases with their full entropy. There's no tunnelling, and equivalent paths count once. Diffusion and a molecule's landing in its adsorbed state are assumed to have no barrier. An atom joins or leaves a solid, with no barrier, as a bare adatom. On a flat face a lone one usually lies well above the solid, so the last ligand may leave more easily at a real step or island. A metal atom can also do so with one of the face's O, as at a kink, and in a further run with one halogen. Either can give etching, which may or may not be real. Where DFT's layers of a compound film's own elements, or of Al or Zn, gather into islands, atoms also pass straight between those and the solids, which can speed etching as well as growth, though a step's values are a lone adatom's. Other atoms first have to leave theirs.", "simulation": "Our own mean-field rate equations, with 15 sites a nm² and nothing fitted to measurements, ran from the clean face for up to 100 cycles. Residues can go on building up for thousands, so even a growth that isn't marked as still changing may later fall, or stop. By-products never return, one with a metal, Si or B but no C or H leaves no faster than its vapour pressure in that functional allows (where it isn't also a reactant, and the calculated solids and 100 Pa of O2 can make it up; RPBE's is often many powers of ten above the others', and can give false etching), and the face keeps its structure. In a cycle, residues stay on top and block the face, and a solid that their chemical potentials favour is only noted. The precursor was also run by itself, on the steps that all its cycles on this face share, and once more with its metal's carbides, nitrides, oxides and phosphides free to grow and one atomic layer of the film within reach. Any carbon of its own can also become graphite, with no barrier, in a third such run, and in no other. In those three its own O, and its N except on a nitride, are crowded as its other fragments are. No other solid has a surface of its own, so the model can miss the growth of an oxide that ends a real window. The cycles ended sooner only where they repeated exactly, or were very slow to integrate. Any others are marked as still changing if their deposit varied by over 5% plus 0.005 atoms a nm² in the last 30, unless they swing. A swing's mean can depend on the time steps. The metal and each calculated compound of the film's two elements can grow, with no barrier to nucleation or to mixing, though a bare metal atom reaches a compound only through its pure solid, and one atomic layer of the earlier film can react in each cycle, or in the whole of a reactant's run by itself. Many windows rest on that depth. Bare foreign adatoms that are under 1e-20 a site name no solid, unless the face also holds islands of them, or bare carbon chains.", "crowding": "A fragment's binding weakens as in DFT's layers of it, or of one with the same two or more atoms other than H, and steeply beyond the densest, which a small cell can make too sharp for a large ligand. Any other, and NH3, is raised by the layer's spreading pressure times its van der Waals footprint, and if it's volatile by at most its binding. Any attraction in DFT's layers is left out, unless single atoms gather into islands. A gas with a calculated vapour pressure counts as volatile above 1e-4 Pa, a sharp switch that can itself start or stop the growth. Only this cycle's own layers lend their curves, so another cycle on this face may crowd the same fragment differently. A molecule that may lie on top of the layer takes almost no room, so one that evaporates slowly can pile up past a layer. A metal complex's saddle is raised as its reactants are, and any other by the mean of its two sides. There are no hydrogen bonds between unlike species, so NH3 and H2O are hindered too much. In 5678 of our rev-vdW-DF2 calculations of a fragment or a saddle in a layer of another, made after this rule was chosen, the mean rise was 0.52 eV, and 0.80 eV by this rule, whose mean error was 0.50 eV (77% of the rises' mean size). 40% of those layers were of O, CO, Cl or F, and 75% on pure metals. A full layer can jam, since a step's products need their whole size in it, which can give a false lack of growth. Growth can be very sensitive to those sizes: making one residue 7% smaller cut one cycle's a hundredfold, and giving fragments that differ only in H their own sizes, in place of one, moved some onsets by over 200 K, in several functionals alike. The model also assumes that H crowds only H, that bare metal atoms crowd only each other, that a co-reactant's own O, N, halogen, Si, B, Al or Zn species crowd only each other (but for O beside a halide or oxide precursor), and that all the rest crowd each other. In DFT's layers those groups do crowd each other. The assumption stands in for a real layer's defects and for reactions on top of it, so the groups' amounts can add up to more than a real face holds. One further run has a single group. Where a layer was calculated in two cells, and its lone fragment binds more strongly in the wider one than in the narrower, that gain is left out, as is any smaller repulsion."}, "checks_against_measurements": ["This model missed our pass mark against published processes (70% of each outcome right, and temperatures within 50 K, better than guessing their median and 75% in order). So did an earlier version, whose cases guided its changes. It ran at its own doses, on flat faces, and is fitted to no case, but wasn't built blind to any. Growth counted, self-limited or not, at any temperature that the paper tried, unless one foreign solid stayed favoured. The figures are rev-vdW-DF2's. Its new cases are too few for a pass. Of 6 processes that grew the metal, it grew it in 3, but all of those are just old cases with one more dose. In 6 that grew an oxide or a nitride, it grew no metal, but nothing else either. For 7 precursors, its temperatures of decomposition were a mean 219 K from the published ones (42% of the absolute temperature; +162 K with its sign), or 120 K (23%; +40 K) if their carbon can become graphite, against 85 K for guessing their median. Many of the published ones are only upper bounds, and one is disputed. On the old cases, which are no test of the changes, it grew the metal in 19 of the 24 that did (RPBE in 4, and rev-vdW-DF2 in 2 if every adsorbate crowds every other), and wrongly in 3 of the 11 that didn't. It was off by 78 K (16%; +58 K) in 18 lowest reported temperatures of growth, against 47 K for guessing, and by 267 K (50%; +255 K) in 8 of decomposition, or 126 K (24%; +37 K) with graphite, against 86 K. Temperatures outside 50 to 650 °C count as those ends, and without graphite 9 of the 15 precursors didn't decompose below 650 °C. Most of the processes that grew the metal burn the ligands of Ru, Rh or Ir, and none confirms the model's growth from a chloride, or of a silicide or an aluminide.", "Against the tabulated enthalpies of 26 whole reactions of 12 precursors (halides, carbonyls and RuO₄), for each molecule of precursor, the mean absolute error was 1.57 eV (47% of the mean size) in rev-vdW-DF2, 1.59 (47%) in r²SCAN+rVV10, 1.94 (57%) in optB88-vdW and 1.76 (52%) in RPBE. Every one was too far uphill in every method, so the methods' spread doesn't show this error. VASP repeated three of them in all but RPBE, and was a further 0.05 to 0.36 eV uphill (2% to 13% of the error). In rev-vdW-DF2, 93 differences between them of over 0.3 eV (5.1 on average) were 15% off, and 95% had the right sign. So rev-vdW-DF2 missed our pass mark (0.5 eV and 15%). For 3 that burn two precursors' ligands, the mean absolute error was 5.53 eV (8.9% of the mean size) in rev-vdW-DF2, 4.46 (7.1%) in r²SCAN+rVV10, 5.67 (9.1%) in optB88-vdW and 4.88 (7.8%) in RPBE. So rev-vdW-DF2 missed our pass mark (the same).", "Against 15 barriers of small molecules on Ru, Rh, Ir and NiAl, derived from measurements (three are those of functionals that match molecular beams, one of them RPBE), the mean absolute error was 0.41 eV (46% of the mean size) in rev-vdW-DF2, 0.50 (55%) in r²SCAN+rVV10, 0.35 (39%) in optB88-vdW and 0.16 (18%) in RPBE. On average rev-vdW-DF2 put the 7 from the gas 0.56 eV (77%) too low, the 5 splittings on the surface 0.29 eV (31%) too low and the 3 recombinations 0.28 eV (22%) too high. In rev-vdW-DF2, 29 differences between them of over 0.2 eV (0.87 on average) were 58% off, and 86% had the right sign. So rev-vdW-DF2 missed our pass mark (0.2 eV and 25%, with differences under 50% off and 85% right in sign). RPBE met it. Trends between faces are barely tested. No measured case had a halogen, a precursor or a large ligand, or was on Mo or a silicide.", "Against 9 binding energies of H, O and small molecules on Ru, Rh and Ir, derived from measurements, the mean absolute error was 0.33 eV (29% of the mean size) in rev-vdW-DF2, 0.49 (43%) in r²SCAN+rVV10, 0.33 (29%) in optB88-vdW and 0.29 (25%) in RPBE. In rev-vdW-DF2, all of them were too strong. RPBE's error is mostly that of NH₃ and two alkanes, which it binds too weakly or not at all. In rev-vdW-DF2, 7 differences between them of over 0.2 eV (0.61 on average) were 25% off, and 100% had the right sign. So rev-vdW-DF2 missed our pass mark (0.2 eV and 25%, with differences under 50% off and 85% right in sign). Trends between faces are barely tested. No measured case had a halogen, a precursor or a large ligand, or was on Mo or a compound."], "this_network": {"fragments": 80, "steps": {"with a saddle": 115}, "layers": 15}, "how_steps_are_given": "Each functional's list is the reaction energy and the barrier (electronic, in eV), and log10 of the rate constant per second at 200, 300 and 400 °C. All are for the bare face, and count from reactants that lie apart, so crowding changes them. A rate is the constant times each reactant's coverage, and a landing's is for one site at its dose's pressure. The bonds and the prefactor are rev-vdW-DF2's, and the prefactor goes with the electronic barrier at 300 °C. The lists of fastest steps rank only scissions, chosen transfers and desorption, and not additions or most other reverse steps, which may be faster.", "cycle": {"simulation": "rev-vdW-DF2's at 400 °C", "outcome": "the cycles deposit an excess of the co-reactant's metal, with solid C favoured; the co-reactant by itself, from the clean face, goes on depositing its own metal", "route": "A closed route for one unit of film, which doesn't run at any useful rate. It's pieced together from the commonest steps in any of that simulation's cycles, with a preference for taking up a co-reactant and for ordinary by-products.", "net": {"reaction": "Ni(iPr-amd)2(g) + Al(CH3)3(g) → NiAl(s) + HiPr-amd(g) + CH3CHCH2(g) + 5/3 CH3CCH(g) + CH3CN(g) + HCN(g) + 25/6 H2(g)", "electronic energy, and free energy at 200, 300 and 400 °C with each gas at 1 bar, in eV": {"rev-vdW-DF2": [5.88, -0.61, -1.73, -2.86], "r²SCAN+rVV10": [6.68, 0.19, -0.94, -2.06], "optB88-vdW": [5.97, -0.53, -1.65, -2.77], "RPBE": [4.34, -2.15, -3.27, -4.39]}, "agreement": "The functionals agree on the sign at 300 °C, where they differ by up to 2.33 eV, or 123% of its mean size.", "by_other_methods": {"about": "Enthalpy at 298 K, partly from measurement. The gases and the solid's free atoms are in each method, in Gaussians, with rev-vdW-DF2's vibrations. The atoms condense by their elements' measured enthalpies of sublimation (CRC Handbook, 2000), and a compound forms from its elements in rev-vdW-DF2. It has no spin–orbit coupling, whose lowering of a heavy atom would put deposition further downhill. No rate or simulation uses it. Against the tabulated enthalpies of 12 reductions of gaseous halides and oxides by H₂, the mean absolute error was 0.46 eV (20% of the mean size) in ωB97M-V, 0.55 (23%) in ωB97M(2) and 0.35 (15%) in CCSD(T). So ωB97M-V missed our pass mark (0.5 eV and 15%). On the 26 reactions by which the slabs' methods were checked, the mean absolute error was 0.72 eV (21% of the mean size) in ωB97M-V, 0.85 (25%) in ωB97M(2) and 0.32 (9.4%) in CCSD(T). On the 3 that burn ligands, the mean absolute error was 1.68 eV (2.7% of the mean size) in ωB97M-V, 1.68 (2.7%) in ωB97M(2) and 0.32 (2.1%) in CCSD(T) (on the 1 that gave a value). No scored case had Rh or Ir. The double hybrid ωB97M(2) can break down on Ni and Co complexes: it gives 4.0 eV for Ni(CO)4 → Ni + 4 CO, over twice CCSD(T)'s 1.9. No scored case had Co.", "enthalpy_at_25_°C_eV": {"ωB97M-V": 4.95, "ωB97M(2)": 5.05}}}, "doses": [{"dose": "Ni(iPr-amd)2", "sum": "Ni(iPr-amd)2(g) + Al* → NiAl(s) + HiPr-amd(g) + CH3CHCH2(g) + CH3CCH(g) + CH3CN(g) + 3/2 H2(g) + N*", "steps": [{"step": "Ni(iPr-amd)2(g) → Ni(iPr-amd)2*", "rev-vdW-DF2": [-2.07, 0.0, 3.6, 3.6, 3.6], "r²SCAN+rVV10": [-2.23, 0.0, 3.6, 3.6, 3.6], "optB88-vdW": [-2.36, 0.0, 3.6, 3.6, 3.6], "RPBE": [1.0, 1.0, -15.9, -13.9, -12.5]}, {"step": "Ni(iPr-amd)2* → Ni(iPr-amd)* + iPr-amd*", "rev-vdW-DF2": [-1.42, 0.21, 10.8, 11.2, 11.4], "r²SCAN+rVV10": [-1.31, 0.03, 12.6, 12.7, 12.7], "optB88-vdW": [-1.35, 0.19, 11.0, 11.3, 11.6], "RPBE": [-1.85, 0.27, 10.1, 10.6, 10.9], "bonds_at_the_saddle": "Ni–N 2.82 Å", "log10_prefactor": 13.0}, {"step": "Ni(iPr-amd)* → Ni(CH3CH(CH2)NC(CH3)NCH(CH3)CH3)* + H*", "rev-vdW-DF2": [0.47, 0.75, 6.1, 7.3, 8.1], "r²SCAN+rVV10": [0.25, 0.74, 6.3, 7.4, 8.2], "optB88-vdW": [0.59, 0.84, 5.1, 6.5, 7.4], "RPBE": [0.84, 0.85, 4.8, 6.1, 7.1], "bonds_at_the_saddle": "C–H 1.58 Å", "log10_prefactor": 13.9}, {"step": "Ni(CH3CH(CH2)NC(CH3)NCH(CH3)CH3)* → Ni* + CH3CH(CH2)NC(CH3)NCH(CH3)CH3*", "rev-vdW-DF2": [0.2, 0.42, 7.8, 8.6, 9.2], "r²SCAN+rVV10": [0.34, 0.56, 6.3, 7.4, 8.1], "optB88-vdW": [0.17, 0.42, 7.9, 8.7, 9.2], "RPBE": [0.34, 0.71, 4.8, 6.1, 7.1], "bonds_at_the_saddle": "Ni–N 3.12 Å", "log10_prefactor": 12.3}, {"step": "CH3CH(CH2)NC(CH3)NCH(CH3)CH3* → CH3CH(CH3)NC(CH3)N* + CH3CHCH2*", "rev-vdW-DF2": [-0.24, 0.75, 5.7, 7.1, 8.1], "r²SCAN+rVV10": [-0.3, 0.79, 5.4, 6.8, 7.8], "optB88-vdW": [-0.23, 0.71, 6.2, 7.5, 8.4], "RPBE": [-0.33, 0.94, 3.7, 5.4, 6.7], "bonds_at_the_saddle": "C–N 2.11 Å", "log10_prefactor": 13.7}, {"step": "CH3CH(CH3)NC(CH3)N* → CH3C(CH3)NC(CH3)N* + H*", "rev-vdW-DF2": [0.64, 1.01, 3.4, 5.0, 6.1], "r²SCAN+rVV10": [0.52, 0.98, 3.7, 5.2, 6.3], "optB88-vdW": [0.76, 1.11, 2.3, 4.1, 5.3], "RPBE": [0.81, 1.31, 0.2, 2.3, 3.8], "bonds_at_the_saddle": "C–H 1.79 Å", "log10_prefactor": 13.8}, {"step": "CH3C(CH3)NC(CH3)N* → CH3C(CH2)NC(CH3)N* + H*", "rev-vdW-DF2": [0.08, 0.69, 7.2, 8.2, 8.9], "r²SCAN+rVV10": [0.06, 0.74, 6.7, 7.8, 8.6], "optB88-vdW": [0.04, 0.7, 7.1, 8.1, 8.8], "RPBE": [0.03, 0.84, 5.6, 6.9, 7.8], "bonds_at_the_saddle": "C–H 1.69 Å", "log10_prefactor": 14.3}, {"step": "CH3C(CH2)NC(CH3)N* → CH3C(CH)NC(CH3)N* + H*", "rev-vdW-DF2": [-0.01, 0.68, 5.9, 6.9, 7.7], "r²SCAN+rVV10": [-0.24, 0.53, 7.5, 8.2, 8.8], "optB88-vdW": [0.13, 0.84, 4.2, 5.5, 6.4], "RPBE": [0.38, 1.07, 1.7, 3.5, 4.7], "bonds_at_the_saddle": "C–H 1.62 Å", "log10_prefactor": 12.9}, {"step": "CH3C(CH)NC(CH3)N* → CH3C(CH)N* + CH3CN*", "rev-vdW-DF2": [0.34, 1.36, -0.4, 2.0, 3.7], "r²SCAN+rVV10": [0.19, 1.37, -0.5, 2.0, 3.7], "optB88-vdW": [0.35, 1.34, -0.1, 2.2, 3.9], "RPBE": [0.39, 1.5, -1.8, 0.8, 2.7], "bonds_at_the_saddle": "N–C 2.05 Å", "log10_prefactor": 14.0}, {"step": "CH3C(CH)N* → CH3C(C)N* + H*", "rev-vdW-DF2": [0.48, 1.0, 3.7, 5.3, 6.5], "r²SCAN+rVV10": [0.42, 1.0, 3.6, 5.3, 6.5], "optB88-vdW": [0.52, 1.05, 3.2, 4.9, 6.1], "RPBE": [0.57, 1.1, 2.6, 4.4, 5.7], "bonds_at_the_saddle": "C–H 1.69 Å", "log10_prefactor": 14.1}, {"step": "iPr-amd* + H* → HiPr-amd*", "rev-vdW-DF2": [0.2, 0.8, 4.5, 6.0, 7.0], "r²SCAN+rVV10": [0.35, 0.91, 3.4, 5.1, 6.2], "optB88-vdW": [0.17, 0.84, 4.1, 5.7, 6.8], "RPBE": [-0.3, 0.78, 4.8, 6.2, 7.2], "bonds_at_the_saddle": "N–H 1.40 Å", "log10_prefactor": 13.1}, {"step": "HiPr-amd* → HiPr-amd(g)", "rev-vdW-DF2": [1.4, 1.4, 4.6, 7.1, 8.8], "r²SCAN+rVV10": [1.47, 1.47, 3.9, 6.4, 8.2], "optB88-vdW": [1.56, 1.56, 3.0, 5.7, 7.6], "RPBE": [0.05, 0.05, 13.0, 13.1, 13.1], "log10_prefactor": 19.4}, {"step": "CH3C(C)N* → CH3CC* + N*", "rev-vdW-DF2": [0.04, 1.23, 1.0, 3.3, 4.9], "r²SCAN+rVV10": [-0.06, 1.27, 0.6, 2.9, 4.6], "optB88-vdW": [0.0, 1.18, 1.7, 3.8, 5.3], "RPBE": [0.15, 1.2, 1.4, 3.6, 5.2], "bonds_at_the_saddle": "C–N 2.08 Å", "log10_prefactor": 14.1}, {"step": "CH3CHCH2* → CH3CHCH2(g)", "rev-vdW-DF2": [0.42, 0.42, 13.0, 13.1, 13.1], "r²SCAN+rVV10": [0.55, 0.55, 11.7, 12.5, 13.1], "optB88-vdW": [0.38, 0.38, 13.0, 13.1, 13.1], "RPBE": [-0.35, 0.0, 13.0, 13.1, 13.1], "log10_prefactor": 16.7}, {"step": "CH3CC* + H* → CH3CCH*", "rev-vdW-DF2": [-0.39, 0.94, 3.6, 5.4, 6.7], "r²SCAN+rVV10": [-0.33, 0.98, 3.2, 5.1, 6.4], "optB88-vdW": [-0.42, 1.0, 3.0, 4.9, 6.2], "RPBE": [-0.5, 0.85, 4.6, 6.2, 7.3], "bonds_at_the_saddle": "C–H 1.58 Å", "log10_prefactor": 13.7}, {"step": "CH3CCH* → CH3CCH(g)", "rev-vdW-DF2": [2.01, 2.01, -3.4, 0.2, 2.7], "r²SCAN+rVV10": [2.29, 2.29, -6.5, -2.4, 0.5], "optB88-vdW": [1.94, 1.94, -2.7, 0.8, 3.2], "RPBE": [1.13, 1.13, 5.8, 7.8, 9.2], "log10_prefactor": 17.8}, {"step": "CH3CN* → CH3CN(g)", "rev-vdW-DF2": [1.11, 1.11, 5.4, 7.4, 8.7], "r²SCAN+rVV10": [1.38, 1.38, 2.6, 5.0, 6.7], "optB88-vdW": [1.07, 1.07, 5.9, 7.8, 9.1], "RPBE": [0.13, 0.13, 13.0, 13.1, 13.1], "log10_prefactor": 17.2}, {"step": "2 H* → H2*", "times": "3/2", "note": "Its top is the highest of several saddles.", "rev-vdW-DF2": [0.57, 0.78, 5.4, 6.9, 7.9], "r²SCAN+rVV10": [0.86, 0.87, 4.4, 6.1, 7.3], "optB88-vdW": [0.44, 0.78, 5.5, 7.0, 8.0], "RPBE": [0.36, 0.74, 5.8, 7.3, 8.3], "bonds_at_the_saddle": "H–H 1.26 Å", "log10_prefactor": 13.8}, {"step": "H2* → H2(g)", "times": "3/2", "rev-vdW-DF2": [0.04, 0.04, 11.8, 11.7, 11.6], "r²SCAN+rVV10": [0.04, 0.04, 11.8, 11.7, 11.6], "optB88-vdW": [0.05, 0.05, 11.6, 11.6, 11.5], "RPBE": [-0.01, 0.0, 12.3, 12.1, 11.9], "log10_prefactor": 12.0}, {"step": "Ni* → Ni(s)", "reaction_energy_eV": {"rev-vdW-DF2": -0.96, "r²SCAN+rVV10": -1.2, "optB88-vdW": -0.92, "RPBE": -0.87}}, {"step": "5/3 Ni(s) + Al* → 1/3 Ni5Al3(s)", "times": "3/5", "reaction_energy_eV": {"rev-vdW-DF2": -1.7, "r²SCAN+rVV10": -1.75, "optB88-vdW": -1.65, "RPBE": -1.79}}, {"step": "1/2 Ni5Al3(s) + Al* → 5/2 NiAl(s)", "times": "2/5", "reaction_energy_eV": {"rev-vdW-DF2": -1.19, "r²SCAN+rVV10": -1.42, "optB88-vdW": -1.12, "RPBE": -1.33}}]}, {"dose": "Al(CH3)3", "sum": "Al(CH3)3(g) + N* → Al* + 2/3 CH3CCH(g) + HCN(g) + 8/3 H2(g)", "steps": [{"step": "Al(CH3)3(g) → Al(CH3)3*", "rev-vdW-DF2": [-0.91, 0.0, 5.0, 4.9, 4.9], "r²SCAN+rVV10": [-1.08, 0.0, 5.0, 4.9, 4.9], "optB88-vdW": [-0.93, 0.0, 5.0, 4.9, 4.9], "RPBE": [0.05, 0.05, -0.9, -0.6, -0.3]}, {"step": "Al(CH3)3* → Al(CH3)2* + CH3*", "rev-vdW-DF2": [-0.11, 0.13, 11.9, 12.1, 12.2], "r²SCAN+rVV10": [-0.26, 0.06, 12.5, 12.6, 12.7], "optB88-vdW": [0.0, 0.21, 11.0, 11.4, 11.6], "RPBE": [-0.08, 0.19, 11.2, 11.6, 11.8], "bonds_at_the_saddle": "Al–C 2.90 Å", "log10_prefactor": 13.2}, {"step": "Al(CH3)2* → Al(CH3)* + CH3*", "rev-vdW-DF2": [0.25, 0.42, 7.2, 8.0, 8.5], "r²SCAN+rVV10": [0.08, 0.36, 7.8, 8.5, 8.9], "optB88-vdW": [0.37, 0.45, 6.8, 7.7, 8.2], "RPBE": [0.39, 0.56, 5.7, 6.7, 7.4], "bonds_at_the_saddle": "Al–C 3.01 Å", "log10_prefactor": 11.7}, {"step": "Al(CH3)* → Al* + CH3*", "rev-vdW-DF2": [1.26, 1.47, -3.4, -0.7, 1.2], "r²SCAN+rVV10": [1.33, 1.69, -5.6, -2.5, -0.4], "optB88-vdW": [1.33, 1.47, -3.3, -0.6, 1.3], "RPBE": [1.63, 1.81, -6.9, -3.6, -1.3], "bonds_at_the_saddle": "Al–C 3.02 Å", "log10_prefactor": 12.3}, {"step": "CH3* → CH2* + H*", "times": "3", "rev-vdW-DF2": [0.4, 0.87, 5.1, 6.5, 7.5], "r²SCAN+rVV10": [0.36, 0.89, 5.0, 6.4, 7.5], "optB88-vdW": [0.43, 0.92, 4.6, 6.1, 7.2], "RPBE": [0.53, 0.96, 4.2, 5.8, 6.9], "bonds_at_the_saddle": "C–H 1.88 Å", "log10_prefactor": 14.2}, {"step": "CH2* → CH* + H*", "times": "3", "rev-vdW-DF2": [-0.35, 0.29, 10.6, 11.1, 11.4], "r²SCAN+rVV10": [-0.42, 0.27, 10.8, 11.2, 11.5], "optB88-vdW": [-0.31, 0.34, 10.1, 10.6, 11.0], "RPBE": [-0.32, 0.3, 10.5, 11.0, 11.3], "bonds_at_the_saddle": "C–H 1.61 Å", "log10_prefactor": 13.6}, {"step": "CH* → C* + H*", "times": "2/3", "rev-vdW-DF2": [0.27, 1.14, 2.3, 4.2, 5.6], "r²SCAN+rVV10": [0.14, 1.1, 2.8, 4.7, 6.0], "optB88-vdW": [0.32, 1.2, 1.7, 3.8, 5.2], "RPBE": [0.41, 1.28, 0.9, 3.1, 4.6], "bonds_at_the_saddle": "C–H 1.72 Å", "log10_prefactor": 14.3}, {"step": "CH* + N* → HCN*", "rev-vdW-DF2": [0.12, 1.43, -2.3, 0.4, 2.3], "r²SCAN+rVV10": [0.14, 1.59, -4.0, -1.0, 1.0], "optB88-vdW": [0.18, 1.44, -2.4, 0.3, 2.2], "RPBE": [0.03, 1.35, -1.4, 1.1, 2.8], "bonds_at_the_saddle": "C–N 1.97 Å", "log10_prefactor": 12.9}, {"step": "HCN* → HCN(g)", "rev-vdW-DF2": [1.23, 1.23, 4.2, 6.4, 7.9], "r²SCAN+rVV10": [1.52, 1.52, 1.1, 3.8, 5.7], "optB88-vdW": [1.16, 1.16, 4.9, 7.0, 8.4], "RPBE": [0.42, 0.42, 12.9, 13.1, 13.1], "log10_prefactor": 17.2}, {"step": "CH* + C* → CHC*", "times": "2/3", "rev-vdW-DF2": [-0.31, 1.16, 0.8, 2.9, 4.4], "r²SCAN+rVV10": [-0.29, 1.27, -0.4, 2.0, 3.7], "optB88-vdW": [-0.31, 1.13, 1.1, 3.2, 4.7], "RPBE": [-0.33, 1.18, 0.6, 2.8, 4.3], "bonds_at_the_saddle": "C–C 2.28 Å", "log10_prefactor": 13.1}, {"step": "CHC* → C2* + H*", "times": "2/3", "rev-vdW-DF2": [0.31, 1.29, 0.7, 2.9, 4.4], "r²SCAN+rVV10": [0.23, 1.29, 0.6, 2.8, 4.4], "optB88-vdW": [0.3, 1.3, 0.5, 2.7, 4.3], "RPBE": [0.36, 1.33, 0.2, 2.5, 4.1], "bonds_at_the_saddle": "C–H 1.44 Å", "log10_prefactor": 14.2}, {"step": "C2* + CH* → CHCC*", "times": "2/3", "rev-vdW-DF2": [-0.08, 1.25, -0.4, 1.9, 3.5], "r²SCAN+rVV10": [-0.04, 1.3, -1.0, 1.4, 3.1], "optB88-vdW": [-0.02, 1.33, -1.3, 1.1, 2.9], "RPBE": [-0.15, 1.19, 0.2, 2.4, 4.0], "bonds_at_the_saddle": "C–C 1.95 Å", "log10_prefactor": 12.8}, {"step": "CHCC* + H* → CH2CC*", "times": "2/3", "rev-vdW-DF2": [-0.43, 0.85, 4.0, 5.6, 6.7], "r²SCAN+rVV10": [-0.28, 0.98, 2.6, 4.4, 5.7], "optB88-vdW": [-0.49, 0.81, 4.4, 5.9, 7.0], "RPBE": [-0.54, 0.83, 4.2, 5.8, 6.9], "bonds_at_the_saddle": "C–H 1.65 Å", "log10_prefactor": 13.1}, {"step": "CH2CC* + H* → CH3CC*", "times": "2/3", "rev-vdW-DF2": [-0.53, 0.79, 4.4, 5.9, 6.9], "r²SCAN+rVV10": [-0.42, 0.88, 3.4, 5.0, 6.2], "optB88-vdW": [-0.6, 0.79, 4.4, 5.9, 6.9], "RPBE": [-0.67, 0.85, 3.7, 5.3, 6.4], "bonds_at_the_saddle": "C–H 1.55 Å", "log10_prefactor": 12.8}, {"step": "CH3CC* + H* → CH3CCH*", "times": "2/3", "values": "as above"}, {"step": "CH3CCH* → CH3CCH(g)", "times": "2/3", "values": "as above"}, {"step": "2 H* → H2*", "times": "8/3", "values": "as above"}, {"step": "H2* → H2(g)", "times": "8/3", "values": "as above"}]}]}, "competing_reactions": {"fastest_steps_of_each_reactant_and_ligand": {"Ni(iPr-amd)2*": [{"step": "Ni(iPr-amd)2* → Ni(iPr-amd)* + iPr-amd*", "values": "as above"}, {"step": "Ni(iPr-amd)2* + H* → Ni(iPr-amd)* + HiPr-amd*", "note": "Its top is the highest of several saddles.", "rev-vdW-DF2": [-1.22, 0.49, 7.6, 8.6, 9.2], "r²SCAN+rVV10": [-0.97, 0.64, 6.1, 7.3, 8.1], "optB88-vdW": [-1.18, 0.55, 7.0, 8.1, 8.8], "RPBE": [-2.15, 0.6, 6.5, 7.6, 8.4], "bonds_at_the_saddle": "Ni–N 1.99 Å, N–H 1.46 Å", "log10_prefactor": 12.9}, {"step": "Ni(iPr-amd)2* → Ni(CH3CH(CH2)NC(CH3)NCH(CH3)CH3)(iPr-amd)* + H*", "rev-vdW-DF2": [-0.84, 0.97, 3.9, 5.5, 6.6], "r²SCAN+rVV10": [-0.94, 0.77, 6.1, 7.2, 8.1], "optB88-vdW": [-0.71, 1.09, 2.6, 4.4, 5.7], "RPBE": [-0.17, 1.24, 1.0, 3.1, 4.5], "bonds_at_the_saddle": "C–H 1.60 Å", "log10_prefactor": 14.0}, {"step": "Ni(iPr-amd)2* → Ni(iPr-amd)2(g)", "rev-vdW-DF2": [2.07, 2.07, -0.2, 3.6, 6.2], "r²SCAN+rVV10": [2.23, 2.23, -1.9, 2.2, 5.0], "optB88-vdW": [2.36, 2.36, -3.3, 1.0, 4.0], "RPBE": [-1.0, 0.0, 13.0, 13.1, 13.1], "log10_prefactor": 21.8}], "Al(CH3)3*": [{"step": "Al(CH3)3* → Al(CH3)2* + CH3*", "values": "as above"}, {"step": "Al(CH3)3* → Al(CH3)3(g)", "rev-vdW-DF2": [0.91, 0.91, 8.6, 10.2, 11.2], "r²SCAN+rVV10": [1.08, 1.08, 6.8, 8.6, 9.9], "optB88-vdW": [0.93, 0.93, 8.4, 10.0, 11.0], "RPBE": [-0.05, 0.0, 13.0, 13.1, 13.1], "log10_prefactor": 18.2}], "iPr-amd*": [{"step": "iPr-amd* → CH3CH(CH2)NC(CH3)NCH(CH3)CH3* + H*", "rev-vdW-DF2": [0.41, 1.2, 1.0, 3.0, 4.4], "r²SCAN+rVV10": [0.22, 1.14, 1.6, 3.5, 4.8], "optB88-vdW": [0.5, 1.31, -0.2, 2.0, 3.6], "RPBE": [0.64, 1.38, -1.1, 1.3, 3.0], "bonds_at_the_saddle": "C–H 1.56 Å", "log10_prefactor": 13.5}, {"step": "iPr-amd* → CH3CH(CH3)NC(CH3)NC(CH3)CH3* + H*", "rev-vdW-DF2": [0.5, 1.2, 1.0, 2.9, 4.3], "r²SCAN+rVV10": [0.32, 1.16, 1.5, 3.3, 4.6], "optB88-vdW": [0.64, 1.33, -0.3, 1.9, 3.4], "RPBE": [0.83, 1.72, -4.5, -1.6, 0.4], "bonds_at_the_saddle": "C–H 1.65 Å", "log10_prefactor": 13.5}], "CH3*": [{"step": "CH3* → CH2* + H*", "values": "as above"}, {"step": "CH3* → CH3(g)", "rev-vdW-DF2": [1.69, 1.69, -0.5, 2.4, 4.4], "r²SCAN+rVV10": [1.69, 1.69, -0.6, 2.4, 4.4], "optB88-vdW": [1.59, 1.59, 0.5, 3.3, 5.2], "RPBE": [1.12, 1.12, 5.5, 7.4, 8.7], "log10_prefactor": 17.2}]}, "the_precursor_alone": {"about": "One dose and purge of the precursor on the clean face at 400 °C, in rev-vdW-DF2's simulation.", "gases_given_off_less_taken_up_per_nm2": {"H2(g)": 14, "CH3CN(g)": 4.7, "CH3CHCH2(g)": 4.7, "Ni(iPr-amd)2(g)": -3.7, "CH3CCH(g)": 2.0, "HCN(g)": 1.9, "HiPr-amd(g)": 1.8}, "left_on_each_nm2": {"C2*": 3.0, "N*": 2.9, "Al(iPr-amd)*": 0.051}, "one_of_its_routes": "3/2 NiAl(s) + Ni(iPr-amd)2(g) → 1/2 Ni5Al3(s) + HiPr-amd(g) + CH3CHCH2(g) + CH3CCH(g) + CH3CN(g) + 3/2 H2(g) + N*", "steps": [{"step": "Ni(iPr-amd)2(g) → Ni(iPr-amd)2*", "values": "as above"}, {"step": "Ni(iPr-amd)2* → Ni(iPr-amd)* + iPr-amd*", "values": "as above"}, {"step": "Ni(iPr-amd)* → Ni(CH3CH(CH2)NC(CH3)NCH(CH3)CH3)* + H*", "values": "as above"}, {"step": "Ni(CH3CH(CH2)NC(CH3)NCH(CH3)CH3)* → Ni* + CH3CH(CH2)NC(CH3)NCH(CH3)CH3*", "values": "as above"}, {"step": "CH3CH(CH2)NC(CH3)NCH(CH3)CH3* → CH3CH(CH3)NC(CH3)N* + CH3CHCH2*", "values": "as above"}, {"step": "CH3CH(CH3)NC(CH3)N* → CH3C(CH3)NC(CH3)N* + H*", "values": "as above"}, {"step": "CH3C(CH3)NC(CH3)N* → CH3C(CH2)NC(CH3)N* + H*", "values": "as above"}, {"step": "CH3C(CH2)NC(CH3)N* → CH3C(CH)NC(CH3)N* + H*", "values": "as above"}, {"step": "CH3C(CH)NC(CH3)N* → CH3C(CH)N* + CH3CN*", "values": "as above"}, {"step": "CH3C(CH)N* → CH3C(C)N* + H*", "values": "as above"}, {"step": "iPr-amd* + H* → HiPr-amd*", "values": "as above"}, {"step": "HiPr-amd* → HiPr-amd(g)", "values": "as above"}, {"step": "CH3C(C)N* → CH3CC* + N*", "values": "as above"}, {"step": "CH3CHCH2* → CH3CHCH2(g)", "values": "as above"}, {"step": "CH3CC* + H* → CH3CCH*", "values": "as above"}, {"step": "CH3CCH* → CH3CCH(g)", "values": "as above"}, {"step": "CH3CN* → CH3CN(g)", "values": "as above"}, {"step": "2 H* → H2*", "times": "3/2", "values": "as above"}, {"step": "H2* → H2(g)", "times": "3/2", "values": "as above"}, {"step": "Ni* → Ni(s)", "values": "as above"}, {"step": "5/2 NiAl(s) → 1/2 Ni5Al3(s) + Al*", "times": "3/5", "reaction_energy_eV": {"rev-vdW-DF2": 1.19, "r²SCAN+rVV10": 1.42, "optB88-vdW": 1.12, "RPBE": 1.33}}, {"step": "2/3 Ni(s) + Al* → 1/3 Ni2Al3(s)", "times": "3/2", "reaction_energy_eV": {"rev-vdW-DF2": -1.22, "r²SCAN+rVV10": -1.33, "optB88-vdW": -1.2, "RPBE": -1.33}}, {"step": "5/9 Ni2Al3(s) → 2/9 Ni5Al3(s) + Al*", "times": "9/10", "reaction_energy_eV": {"rev-vdW-DF2": 0.91, "r²SCAN+rVV10": 1.05, "optB88-vdW": 0.9, "RPBE": 1.02}}]}, "by_thermodynamics": {"about": "Each reactant's most favourable overall reaction by itself or with the film, whatever its rate, among the calculated solids and this network's gases, by rev-vdW-DF2's free energy at 300 °C.", "Ni(iPr-amd)2": {"reaction": "23/2 NiAl(s) + Ni(iPr-amd)2(g) → 5/2 Ni5Al3(s) + 4 AlN(s) + 15/2 C(s) + 17/2 CH4(g)", "electronic energy, and free energy at 200, 300 and 400 °C with each gas at 1 bar, in eV": {"rev-vdW-DF2": [-12.91, -17.78, -18.63, -19.46], "r²SCAN+rVV10": [-13.22, -18.09, -18.94, -19.77], "optB88-vdW": [-13.97, -18.84, -19.69, -20.52], "RPBE": [-11.65, -16.52, -17.37, -18.2]}, "agreement": "The functionals agree on the sign at 300 °C, where they differ by up to 2.32 eV, or 12% of its mean size."}, "Al(CH3)3": {"reaction": "2 NiAl(s) + Al(CH3)3(g) → Ni2Al3(s) + 3/4 C(s) + 9/4 CH4(g)", "electronic energy, and free energy at 200, 300 and 400 °C with each gas at 1 bar, in eV": {"rev-vdW-DF2": [-1.76, -2.04, -2.1, -2.16], "r²SCAN+rVV10": [-1.78, -2.06, -2.12, -2.18], "optB88-vdW": [-1.71, -1.98, -2.04, -2.1], "RPBE": [-1.58, -1.86, -1.92, -1.98]}, "agreement": "The functionals agree on the sign at 300 °C, where they differ by up to 0.20 eV, or 10% of its mean size."}}, "decomposition_in_the_gas": {"method": "Single points in Gaussian bases in our DFT code, on PBE0-D3(BJ) structures, for the single steps that a search with the learned potential OrbMol-v2 found likeliest. Saddles have transition-state theory's rates, and bonds that break without one a ceiling, from rejoining at every collision. The rates are for 10 Pa of the vapour in 100 Pa of N2, and are forward ones alone, so less is lost where the products rejoin. Surfaces, chains and routes of several steps aren't counted, and can be far faster. Against 5 measured rates of silanes' and aluminium alkyls' eliminations at high pressure, the rates were off by a mean factor of 18.1 in ωB97M-V, 19.8 in PBE0-D3(BJ) and 86.0 in r²SCAN-D4. As free-energy barriers, in ωB97M-V, 8 differences between them of over 0.2 eV (0.68 on average) were 29% off, and 100% had the right sign. So ωB97M-V missed our pass mark (tenfold, with differences under 50% off and 85% right in sign). No transition metal's rate was checked, nor the slowing at low pressure. These rates aren't in the simulation.", "Ni(iPr-amd)2": {"no_result": "It isn't given here."}, "Al(CH3)3": {"fastest_at_400_°C": "Al(CH3)3 → Al(CH3)2 + CH3", "log10 of a ceiling on the calculated channels' forward rate per second at 200, 300 and 400 °C": {"ωB97M-V": [-21.6, -14.8, -9.9], "PBE0-D3(BJ)": [-18.9, -12.6, -8.1], "r²SCAN-D4": [-17.6, -11.4, -7.1], "ωB97M(2)": [-21.1, -14.3, -9.6], "CCSD(T)": [-20.3, -13.7, -9.0]}}}}, "simulated_growth": {"about": "Simulated every 25 °C. Growth is the metal's atoms a nm² in the last cycle, and counts from 0.15. It's unlimited, as in chemical vapour deposition, if it's over 30 or if a dose of the precursor by itself still deposits over a quarter as much after 200 to 1,900 s of it, on the shared steps, which lack any traps or routes that this cycle's add. That deposit may then still be changing, by tenfold or more. What one reactant deposits otherwise is named at about that share, and etching is a net loss of the metal. Such rates assume an endless supply of gas. Self-limited growth needn't be saturated, since the cycle may clear the residues that stop a reactant by itself. A window is where growth is self-limited, the metal's share of the deposit is within 9 at.% of the film's, the precursor doesn't go on depositing with its residues, and no foreign solid is named. One is named only if it's favoured at the end of every dose (in unlimited growth, of the precursor's), among the elements and the incomplete set of compounds, nearly all binary, that were calculated. The face also has to hold over one atom a nm² of each of its foreign elements, even if only in whole ligands, so a solid may be favoured within a window too. Of several, the one that gains most for each of its atoms is named, though another may be more stable. All four functionals put every checked deposition from a halide, a carbonyl or RuO4 too far uphill, by about half of its enthalpy's mean size, so a lack of growth, or etching, may be false even where they agree.", "doubt": "As the precursor lands, a ligand already lets go of much of its hold on the metal, so its binding includes that, and its first barriers aren't those of the whole molecule. Whether a search finds such a form is partly chance, and can make similar precursors' binding differ by over 2 eV. The precursor's carbon has no sink in the model's main runs, so any that stays shuts the face, and limits the growth by assumption. A lack of deposition by the precursor alone, or a window's upper end, is therefore no sign that it's stable. In the other limit, if its carbon can also become graphite with no barrier, which may be too easy, the precursor alone first goes on depositing at 450 °C in rev-vdW-DF2. Only bare C atoms and chains become graphite, so any other fragments can jam the face, and delay that by over 100 K.", "rev-vdW-DF2": {"outcomes": {"50 to 175 °C": "no growth of NiAl, with solid C favoured", "200 °C": "no growth of NiAl, with solid AlN favoured", "225 to 250 °C": "no growth of NiAl, with solid AlN favoured; the co-reactant by itself, from the clean face, goes on depositing its own metal", "275 to 575 °C": "the cycles deposit an excess of the co-reactant's metal, with solid C favoured; the co-reactant by itself, from the clean face, goes on depositing its own metal", "600 °C": "the cycles deposit an excess of the co-reactant's metal, with solid C favoured", "625 to 650 °C": "no growth of NiAl, with solid C favoured"}, "°C": [100, 150, 200, 250, 300, 350, 400], "Ni in a cycle": [0, 0, 0.011, 0.062, 0.015, 0, 0], "Al in a cycle": [0, 0, 0.048, 0.77, 6.6, 26, 48], "Ni from the precursor alone, with no sink for its carbon": [0, 0.014, 0, 0, 0, 0, 0], "Ni from the precursor alone, if its residues can form solids, and its carbon graphite, with no barrier": [0, 0.014, 0.0052, 0.025, 0.015, 0, 0.019], "atoms from Al(CH3)3 alone, in one dose after a long exposure of the clean face": [0, 0, 0, 0.75, 6.5, 26, 48], "still_changing_in_the_last_cycle": "200 to 225 and 475 to 650 °C", "C left in broken ligands by its first dose": [16, 15, 11, 11, 7.4, 6.0, 6.1], "at_250_°C_where_the_cycles_give_no_growth": {"left_on_each_nm2": {"Al*": 13, "Al(CH3)*": 8.2, "C2*": 2.1, "CHCC*": 1.4}, "most_limiting_step": "CH3* → CH2* + H*, in the dose and purge of Al(CH3)3. Its barrier on the bare face is 0.87 eV. Made ten times faster both ways, it raises the growth a few cycles later from 0.062 to 0.098, the most of 41 tried that pile up no residue. Over the last 20 of 200 more cycles the mean growth is 0.096 with that haste, and 0.062 without."}}, "r²SCAN+rVV10": {"outcomes": {"50 to 250 °C": "no growth of NiAl, with solid C favoured", "275 °C": "no growth of NiAl, with solid AlN favoured", "300 to 425 °C": "no growth of NiAl, with solid C favoured", "450 to 475 °C": "no growth of NiAl, with solid C favoured; the co-reactant by itself, from the clean face, goes on depositing its own metal", "500 to 625 °C": "the cycles deposit an excess of the co-reactant's metal, with solid C favoured; the co-reactant by itself, from the clean face, goes on depositing its own metal", "650 °C": "the cycles deposit an excess of the co-reactant's metal, with solid C favoured"}, "°C": [100, 150, 200, 250, 300, 350, 400], "Ni in a cycle": [0, 0, 0, 0, 0, 0, 0], "Al in a cycle": [0, 0, 0, 0.0068, 0.14, 0.089, 0.04], "Ni from the precursor alone, with no sink for its carbon": [0, 0, 0, 0, 0, 0, 0], "Ni from the precursor alone, if its residues can form solids, and its carbon graphite, with no barrier": [0, 0, 0, 0, 0.0092, 0, 0], "still_changing_in_the_last_cycle": "300 to 400 and 650 °C", "C left in broken ligands by its first dose": [16, 16, 12, 11, 10, 10, 9.9], "at_400_°C_where_the_cycles_give_no_growth": {"left_on_each_nm2": {"Al*": 13, "Al(CH3)*": 8.1, "CHCC*": 5.2, "C2*": 0.26}}}, "optB88-vdW": {"outcomes": {"50 to 175 °C": "no growth of NiAl, with solid C favoured", "200 to 250 °C": "no growth of NiAl, with solid AlN favoured", "275 °C": "no growth of NiAl, with solid AlN favoured; the co-reactant by itself, from the clean face, goes on depositing its own metal", "300 to 325 °C": "no growth of NiAl, with solid C favoured; the co-reactant by itself, from the clean face, goes on depositing its own metal", "350 °C": "the cycles deposit an excess of the co-reactant's metal, with solid C favoured; the co-reactant by itself, from the clean face, goes on depositing its own metal", "375 to 400 °C": "no growth of NiAl, with solid C favoured; the co-reactant by itself, from the clean face, goes on depositing its own metal", "425 to 500 °C": "the cycles deposit an excess of the co-reactant's metal, with solid C favoured; the co-reactant by itself, from the clean face, goes on depositing its own metal", "525 to 575 °C": "no growth of NiAl, with solid C favoured; the co-reactant by itself, from the clean face, goes on depositing its own metal", "600 to 625 °C": "the cycles deposit an excess of the co-reactant's metal, with solid C favoured", "650 °C": "no growth of NiAl, with solid C favoured"}, "°C": [100, 150, 200, 250, 300, 350, 400], "Ni in a cycle": [0, 0.0051, 0.024, 0.032, 0.027, 0.0062, 0], "Al in a cycle": [0, 0, 0.046, 0.099, 0.49, 1.5, 0.59], "Ni from the precursor alone, with no sink for its carbon": [0, 0.026, 0.023, 0, 0, 0, 0], "Ni from the precursor alone, if its residues can form solids, and its carbon graphite, with no barrier": [0, 0.026, 0.023, 0.015, 0.02, 0, 0.012], "atoms from Al(CH3)3 alone, in one dose after a long exposure of the clean face": [0, 0, 0.015, 0.066, 0.51, 1.6, 0.26], "still_changing_in_the_last_cycle": "200 and 475 to 650 °C", "C left in broken ligands by its first dose": [13, 15, 10, 7.7, 2.6, 2.0, 2.3], "at_400_°C_where_the_cycles_give_no_growth": {"left_on_each_nm2": {"Al*": 13, "Al(CH3)*": 6.4, "C2*": 2.6, "CHCC*": 2.6}}}, "RPBE": {"outcomes": {"50 to 125 °C": "no growth of NiAl", "150 to 375 °C": "no growth of NiAl, with solid C favoured", "400 to 450 °C": "the cycles deposit an excess of the co-reactant's metal, with solid C favoured", "475 to 650 °C": "the cycles deposit an excess of the co-reactant's metal, with solid C favoured; the co-reactant by itself, from the clean face, goes on depositing its own metal"}, "°C": [100, 150, 200, 250, 300, 350, 400], "Ni in a cycle": [0, 0, 0, 0, 0, 0, 0], "Al in a cycle": [0, 0, 0, 0, 0.022, 0.44, 1.2], "Ni from the precursor alone, with no sink for its carbon": [0, 0, 0, 0, 0, 0, 0], "Ni from the precursor alone, if its residues can form solids, and its carbon graphite, with no barrier": [0, 0, 0, 0, 0, 0, 0], "atoms from Al(CH3)3 alone, in one dose after a long exposure of the clean face": [0, 0, 0, 0, 0.013, 0.11, 0.077], "still_changing_in_the_last_cycle": "475 to 650 °C", "C left in broken ligands by its first dose": [0, 0, 0, 0, 0, 0, 0], "at_375_°C_where_the_cycles_give_no_growth": {"left_on_each_nm2": {"Al*": 13, "Al(CH3)*": 4.9, "C2*": 2.6, "C*": 0.14}}}, "rev-vdW-DF2, if every adsorbate crowds every other": {"50 to 200 °C": "no growth of NiAl, with solid C favoured", "225 to 250 °C": "no growth of NiAl, with solid AlN favoured", "275 °C": "self-limited growth, with solid AlN favoured", "300 °C": "no growth of NiAl, with solid C favoured", "325 °C": "no growth of NiAl", "350 to 375 °C": "no growth of NiAl, with solid C favoured", "400 to 500 °C": "no growth of NiAl", "525 °C": "no growth of NiAl; the precursor by itself deposits more if its residues can form Ni3C (which is unstable to its elements at 300 °C, and so stands for an impure film)", "550 to 600 °C": "no growth of NiAl, with solid C favoured; the precursor by itself deposits more if its residues can form Ni3C (which is unstable to its elements at 300 °C, and so stands for an impure film)", "625 to 650 °C": "no growth of NiAl, with solid C favoured"}}, "one_simulated_cycle": {"about": "Cycle 13 of rev-vdW-DF2's simulation at 400 °C, on each nm². Only the largest amounts are given.", "doses": [{"dose": "Ni(iPr-amd)2", "gases_given_off_less_taken_up": {"CH3(g)": 0.0051}, "left_after_its_purge": {"Al*": 13, "Al(CH3)*": 6.4, "C2*": 3.2, "CHCC*": 1.3}, "change_in_solids": {}}, {"dose": "Al(CH3)3", "gases_given_off_less_taken_up": {"H2(g)": 120, "Al(CH3)3(g)": -48, "C2H2(g)": 30, "CH3CCH(g)": 26, "CH3(g)": 4.5, "CH4(g)": 0.08}, "left_after_its_purge": {"Al*": 13, "Al(CH3)*": 6.4, "C2*": 3.2, "CHCC*": 1.3}, "change_in_solids": {"Al(s)": 48}}]}, "simulated_window_up_to_400_°C": {"rev-vdW-DF2": "none", "r²SCAN+rVV10": "none", "optB88-vdW": "none", "RPBE": "none", "agreement": "No functional has one.", "rev-vdW-DF2, if every adsorbate crowds every other": "none"}}